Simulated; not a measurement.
{"film": "Mo3Si", "face": "Mo₃Si(110)", "precursor": "Mo(C6H6)2", "co_reactants": ["SiCl4", "H2"], "abbreviations": {"C6H6": "benzene, C6H6"}, "about": "A calculated cycle of thermal atomic layer deposition (ALD), in growth on one face of the film itself, so it says nothing of nucleation on another material. Its values are calculated, and use a measurement only where they say so. The precursor and the process may never have been tried, and volatility wasn't calculated. * marks an adsorbed species, (g) a gas and (s) a solid. Formulas show which atoms are joined, and no multiple bonds.", "caveat": "In rev-vdW-DF2's tests of this slab with Cl, CO and an adatom, a finer k-mesh than the energies' moved an energy of adsorption by up to 0.008 eV (0.5%), a wider cell (where the site was the same) by 0.005 eV (0.3%), and more held layers by 0.05 eV (3.1%), where the percentages are of those energies' mean size.", "series": ["Thermal ALD on Mo₃Si(110) with SiCl4 and then H2, in which the metal's precursor changes", "Thermal ALD on Mo₃Si(110) from Mo(C6H6)2, in which the co-reactant changes", "Thermal ALD from Mo(C6H6)2 and SiCl4 and then H2, in which the film or its face changes"], "conditions": "Mo(C6H6)2 at 10 Pa for 2 s, then SiCl4 at 100 Pa for 10 s, then H2 at 100 Pa for 10 s, each followed by 5 s in vacuum.", "method": {"slab": "The slab was cut from the crystal at rev-vdW-DF2's lattice (a = 4.891 Å), and is 6.7 Å thick, with its lowest 44% of atoms held and Si outermost. In rev-vdW-DF2 it had the lowest surface energy of 15 endings of 5 low-index faces that aren't polar, each in its smallest cell, at chemical potentials midway between those of the film's equilibria with its two neighbouring solids.", "dft": "Plane-wave PAW DFT in our DFT code. Each adsorbed fragment and each step was calculated alone on a slab about 11 to 14 Å wide. Learned potentials proposed poses and paths, and rev-vdW-DF2 gave the structures and the adsorbates' harmonic vibrations. r²SCAN+rVV10, optB88-vdW and RPBE are single points on those. optB88-vdW is close kin to rev-vdW-DF2, so their agreement shows little. RPBE has no dispersion, and can leave a molecule unbound on those structures, which acts as a false barrier to its landing, so its kinetics means little for bulky precursors.", "network": "The steps were listed by rule: the loss of each ligand, the scissions of small fragments, chosen transfers of H and of ligands, and the ways to volatile products. A step outside that list may be faster. A metal complex or silane that any of our cycles doses is taken only in the pose in which it lands, even where a step makes it on the face. Some have a form that is lower by 0.2 to about 2 eV, so such a step can be far too slow. A larger ligand breaks down only by the one or two routes that a rough search with the learned potential PET-MAD found easiest, and takes H in one order. That choice matters: for one Ru precursor, adding other cycles' carbon fragments cut the growth 7 to 600 times, and the precursor's own deposition thousands of times.", "rates": "Harmonic transition-state theory, on the adsorbates' own modes less a saddle's lowest, with those under 50 cm⁻¹ raised to that, and ideal gases with their full entropy. There's no tunnelling, and equivalent paths count once. Diffusion and a molecule's landing in its adsorbed state are assumed to have no barrier. An atom joins or leaves a solid, with no barrier, as a bare adatom. On a flat face a lone one usually lies well above the solid, so the last ligand may leave more easily at a real step or island. A metal atom can also do so with one of the face's O, as at a kink, and in a further run with one halogen. Either can give etching, which may or may not be real. Where DFT's layers of a compound film's own elements, or of Al or Zn, gather into islands, atoms also pass straight between those and the solids, which can speed etching as well as growth, though a step's values are a lone adatom's. Other atoms first have to leave theirs.", "simulation": "Our own mean-field rate equations, with 15 sites a nm² and nothing fitted to measurements, ran from the clean face for up to 100 cycles. Residues can go on building up for thousands, so even a growth that isn't marked as still changing may later fall, or stop. By-products never return, one with a metal, Si or B but no C or H leaves no faster than its vapour pressure in that functional allows (where it isn't also a reactant, and the calculated solids and 100 Pa of O2 can make it up; RPBE's is often many powers of ten above the others', and can give false etching), and the face keeps its structure. In a cycle, residues stay on top and block the face, and a solid that their chemical potentials favour is only noted. The precursor was also run by itself, on the steps that all its cycles on this face share, and once more with its metal's carbides, nitrides, oxides and phosphides free to grow and one atomic layer of the film within reach. Any carbon of its own can also become graphite, with no barrier, in a third such run, and in no other. In those three its own O, and its N except on a nitride, are crowded as its other fragments are. No other solid has a surface of its own, so the model can miss the growth of an oxide that ends a real window. The cycles ended sooner only where they repeated exactly, or were very slow to integrate. Any others are marked as still changing if their deposit varied by over 5% plus 0.005 atoms a nm² in the last 30, unless they swing. A swing's mean can depend on the time steps. The metal and each calculated compound of the film's two elements can grow, with no barrier to nucleation or to mixing, though a bare metal atom reaches a compound only through its pure solid, and one atomic layer of the earlier film can react in each cycle, or in the whole of a reactant's run by itself. Many windows rest on that depth. Si or B that nothing takes up stays adsorbed, so its dose limits itself by assumption. Bare foreign adatoms that are under 1e-20 a site name no solid, unless the face also holds islands of them, or bare carbon chains.", "crowding": "A fragment's binding weakens as in DFT's layers of it, or of one with the same two or more atoms other than H, and steeply beyond the densest, which a small cell can make too sharp for a large ligand. Any other, and NH3, is raised by the layer's spreading pressure times its van der Waals footprint, and if it's volatile by at most its binding. Any attraction in DFT's layers is left out, unless single atoms gather into islands. A gas with a calculated vapour pressure counts as volatile above 1e-4 Pa, a sharp switch that can itself start or stop the growth. Only this cycle's own layers lend their curves, so another cycle on this face may crowd the same fragment differently. A molecule that may lie on top of the layer takes almost no room, so one that evaporates slowly can pile up past a layer. A metal complex's saddle is raised as its reactants are, and any other by the mean of its two sides. There are no hydrogen bonds between unlike species, so NH3 and H2O are hindered too much. In 5678 of our rev-vdW-DF2 calculations of a fragment or a saddle in a layer of another, made after this rule was chosen, the mean rise was 0.52 eV, and 0.80 eV by this rule, whose mean error was 0.50 eV (77% of the rises' mean size). 40% of those layers were of O, CO, Cl or F, and 75% on pure metals. A full layer can jam, since a step's products need their whole size in it, which can give a false lack of growth. Growth can be very sensitive to those sizes: making one residue 7% smaller cut one cycle's a hundredfold, and giving fragments that differ only in H their own sizes, in place of one, moved some onsets by over 200 K, in several functionals alike. The model also assumes that H crowds only H, that bare metal atoms crowd only each other, that a co-reactant's own O, N, halogen, Si, B, Al or Zn species crowd only each other (but for O beside a halide or oxide precursor), and that all the rest crowd each other. In DFT's layers those groups do crowd each other. The assumption stands in for a real layer's defects and for reactions on top of it, so the groups' amounts can add up to more than a real face holds. One further run has a single group. Where a layer was calculated in two cells, and its lone fragment binds more strongly in the wider one than in the narrower, that gain is left out, as is any smaller repulsion."}, "checks_against_measurements": ["This model missed our pass mark against published processes (70% of each outcome right, and temperatures within 50 K, better than guessing their median and 75% in order). So did an earlier version, whose cases guided its changes. It ran at its own doses, on flat faces, and is fitted to no case, but wasn't built blind to any. Growth counted, self-limited or not, at any temperature that the paper tried, unless one foreign solid stayed favoured. The figures are rev-vdW-DF2's. Its new cases are too few for a pass. Of 6 processes that grew the metal, it grew it in 3, but all of those are just old cases with one more dose. In 6 that grew an oxide or a nitride, it grew no metal, but nothing else either. For 7 precursors, its temperatures of decomposition were a mean 219 K from the published ones (42% of the absolute temperature; +162 K with its sign), or 120 K (23%; +40 K) if their carbon can become graphite, against 85 K for guessing their median. Many of the published ones are only upper bounds, and one is disputed. On the old cases, which are no test of the changes, it grew the metal in 19 of the 24 that did (RPBE in 4, and rev-vdW-DF2 in 2 if every adsorbate crowds every other), and wrongly in 3 of the 11 that didn't. It was off by 78 K (16%; +58 K) in 18 lowest reported temperatures of growth, against 47 K for guessing, and by 267 K (50%; +255 K) in 8 of decomposition, or 126 K (24%; +37 K) with graphite, against 86 K. Temperatures outside 50 to 650 °C count as those ends, and without graphite 9 of the 15 precursors didn't decompose below 650 °C. Most of the processes that grew the metal burn the ligands of Ru, Rh or Ir, and none confirms the model's growth from a chloride, or of a silicide or an aluminide.", "Against the tabulated enthalpies of 26 whole reactions of 12 precursors (halides, carbonyls and RuO₄), for each molecule of precursor, the mean absolute error was 1.57 eV (47% of the mean size) in rev-vdW-DF2, 1.59 (47%) in r²SCAN+rVV10, 1.94 (57%) in optB88-vdW and 1.76 (52%) in RPBE. Every one was too far uphill in every method, so the methods' spread doesn't show this error. VASP repeated three of them in all but RPBE, and was a further 0.05 to 0.36 eV uphill (2% to 13% of the error). In rev-vdW-DF2, 93 differences between them of over 0.3 eV (5.1 on average) were 15% off, and 95% had the right sign. So rev-vdW-DF2 missed our pass mark (0.5 eV and 15%). For 3 that burn two precursors' ligands, the mean absolute error was 5.53 eV (8.9% of the mean size) in rev-vdW-DF2, 4.46 (7.1%) in r²SCAN+rVV10, 5.67 (9.1%) in optB88-vdW and 4.88 (7.8%) in RPBE. So rev-vdW-DF2 missed our pass mark (the same).", "Against 15 barriers of small molecules on Ru, Rh, Ir and NiAl, derived from measurements (three are those of functionals that match molecular beams, one of them RPBE), the mean absolute error was 0.41 eV (46% of the mean size) in rev-vdW-DF2, 0.50 (55%) in r²SCAN+rVV10, 0.35 (39%) in optB88-vdW and 0.16 (18%) in RPBE. On average rev-vdW-DF2 put the 7 from the gas 0.56 eV (77%) too low, the 5 splittings on the surface 0.29 eV (31%) too low and the 3 recombinations 0.28 eV (22%) too high. In rev-vdW-DF2, 29 differences between them of over 0.2 eV (0.87 on average) were 58% off, and 86% had the right sign. So rev-vdW-DF2 missed our pass mark (0.2 eV and 25%, with differences under 50% off and 85% right in sign). RPBE met it. Trends between faces are barely tested. No measured case had a halogen, a precursor or a large ligand, or was on Mo or a silicide.", "Against 9 binding energies of H, O and small molecules on Ru, Rh and Ir, derived from measurements, the mean absolute error was 0.33 eV (29% of the mean size) in rev-vdW-DF2, 0.49 (43%) in r²SCAN+rVV10, 0.33 (29%) in optB88-vdW and 0.29 (25%) in RPBE. In rev-vdW-DF2, all of them were too strong. RPBE's error is mostly that of NH₃ and two alkanes, which it binds too weakly or not at all. In rev-vdW-DF2, 7 differences between them of over 0.2 eV (0.61 on average) were 25% off, and 100% had the right sign. So rev-vdW-DF2 missed our pass mark (0.2 eV and 25%, with differences under 50% off and 85% right in sign). Trends between faces are barely tested. No measured case had a halogen, a precursor or a large ligand, or was on Mo or a compound."], "this_network": {"fragments": 70, "steps": {"with a saddle": 82, "with no saddle on their lowest proposed path": 2, "with an estimated top": 2, "dropped, since a fragment of theirs falls apart by itself": 1}, "layers": 13}, "how_steps_are_given": "Each functional's list is the reaction energy and the barrier (electronic, in eV), and log10 of the rate constant per second at 200, 300 and 400 °C. All are for the bare face, and count from reactants that lie apart, so crowding changes them. A rate is the constant times each reactant's coverage, and a landing's is for one site at its dose's pressure. The bonds and the prefactor are rev-vdW-DF2's, and the prefactor goes with the electronic barrier at 300 °C. The lists of fastest steps rank only scissions, chosen transfers and desorption, and not additions or most other reverse steps, which may be faster.", "cycle": {"simulation": "rev-vdW-DF2's at 325 °C", "outcome": "self-limited growth, off the film's composition, with solid C favoured", "its last cycle's balance for each Mo atom, to two figures, without traces but with side reactions, which an endless supply of gas can make huge": "Mo(C6H6)2(g) + 3.6 SiCl4(g) + 6.9 H2(g) → 0.037 Mo5Si3(s) + 0.81 MoSi2(s) + 1.5 C6H6(g) + 1.8 SiCl2(g) + 1.3 C2H4(g) + 0.2 CH4(g) + 11 HCl(g)", "route": "One closed route along that cycle's net flows, for one unit of MoSi2. Others run beside it, so its net reaction needn't be the balance.", "net": {"reaction": "Mo(C6H6)2(g) + 2 SiCl4(g) + 4 H2(g) → MoSi2(s) + 2 C6H6(g) + 8 HCl(g)", "electronic energy, and free energy at 200, 300 and 400 °C with each gas at 1 bar, in eV": {"rev-vdW-DF2": [3.03, 0.72, 0.24, -0.24], "r²SCAN+rVV10": [3.35, 1.05, 0.56, 0.08], "optB88-vdW": [3.56, 1.26, 0.78, 0.3], "RPBE": [2.27, -0.03, -0.52, -1.0]}, "agreement": "The functionals disagree on the sign at 300 °C, where they differ by up to 1.30 eV, or 248% of its mean size.", "by_other_methods": {"about": "Enthalpy at 298 K, partly from measurement. The gases and the solid's free atoms are in each method, in Gaussians, with rev-vdW-DF2's vibrations. The atoms condense by their elements' measured enthalpies of sublimation (CRC Handbook, 2000), and a compound forms from its elements in rev-vdW-DF2. It has no spin–orbit coupling, whose lowering of a heavy atom would put deposition further downhill. No rate or simulation uses it. Against the tabulated enthalpies of 12 reductions of gaseous halides and oxides by H₂, the mean absolute error was 0.46 eV (20% of the mean size) in ωB97M-V, 0.55 (23%) in ωB97M(2) and 0.35 (15%) in CCSD(T). So ωB97M-V missed our pass mark (0.5 eV and 15%). On the 26 reactions by which the slabs' methods were checked, the mean absolute error was 0.72 eV (21% of the mean size) in ωB97M-V, 0.85 (25%) in ωB97M(2) and 0.32 (9.4%) in CCSD(T). On the 3 that burn ligands, the mean absolute error was 1.68 eV (2.7% of the mean size) in ωB97M-V, 1.68 (2.7%) in ωB97M(2) and 0.32 (2.1%) in CCSD(T) (on the 1 that gave a value). No scored case had Rh or Ir.", "enthalpy_at_25_°C_eV": {"CCSD(T)": 2.65, "ωB97M-V": 2.54, "ωB97M(2)": 3.2}}}, "doses": [{"dose": "Mo(C6H6)2", "sum": "3/7 MoSi2(s) + Mo(C6H6)2(g) → 2/7 Mo5Si3(s) + 2 cyclo[CCCHCHCHCH]* + 2 H2(g)", "steps": [{"step": "Mo(C6H6)2(g) → Mo(C6H6)2*", "rev-vdW-DF2": [-0.96, 0.0, 3.7, 3.7, 3.6], "r²SCAN+rVV10": [-1.09, 0.0, 3.7, 3.7, 3.6], "optB88-vdW": [-1.08, 0.0, 3.7, 3.7, 3.6], "RPBE": [-0.01, 0.0, -0.4, -0.1, 0.1]}, {"step": "Mo(C6H6)2* → Mo(cyclo[CCHCHCHCHCH])(C6H6)* + H*", "rev-vdW-DF2": [-1.42, 0.62, 6.7, 7.7, 8.4], "r²SCAN+rVV10": [-1.4, 0.68, 6.1, 7.2, 7.9], "optB88-vdW": [-1.35, 0.7, 5.9, 7.0, 7.8], "RPBE": [-0.58, 1.02, 2.5, 4.2, 5.4], "bonds_at_the_saddle": "C–H 1.49 Å", "log10_prefactor": 13.2}, {"step": "Mo(cyclo[CCHCHCHCHCH])(C6H6)* → Mo(C6H6)* + cyclo[CCHCHCHCHCH]*", "rev-vdW-DF2": [-0.59, 0.44, 8.1, 8.9, 9.5], "r²SCAN+rVV10": [-0.62, 0.37, 8.8, 9.5, 10.0], "optB88-vdW": [-0.45, 0.43, 8.2, 8.9, 9.5], "RPBE": [-0.43, 0.3, 9.5, 10.1, 10.5], "bonds_at_the_saddle": "Mo–C 3.04 Å", "log10_prefactor": 12.7}, {"step": "Mo(C6H6)* → Mo(cyclo[CCHCHCHCHCH])* + H*", "rev-vdW-DF2": [0.54, 1.67, -3.7, -0.9, 1.1], "r²SCAN+rVV10": [0.52, 1.75, -4.6, -1.6, 0.5], "optB88-vdW": [0.63, 1.75, -4.6, -1.6, 0.5], "RPBE": [0.8, 1.85, -5.6, -2.5, -0.2], "bonds_at_the_saddle": "C–H 1.77 Å", "log10_prefactor": 13.8}, {"step": "Mo(cyclo[CCHCHCHCHCH])* → Mo* + cyclo[CCHCHCHCHCH]*", "note": "Its lowest proposed path had no saddle. Any further barrier is the height of a pose on that path over the lowest one.", "rev-vdW-DF2": [1.49, 1.56, -2.1, 0.9, 3.1], "r²SCAN+rVV10": [1.64, 1.7, -3.5, -0.2, 2.1], "optB88-vdW": [1.39, 1.39, -0.6, 2.0, 3.9], "RPBE": [1.49, 1.49, -1.6, 1.2, 3.2], "log10_prefactor": 14.7}, {"step": "cyclo[CCHCHCHCHCH]* → cyclo[CCCHCHCHCH]* + H*", "times": "2", "rev-vdW-DF2": [0.37, 0.78, 6.4, 7.7, 8.5], "r²SCAN+rVV10": [0.4, 0.85, 5.7, 7.1, 8.0], "optB88-vdW": [0.41, 0.81, 6.1, 7.4, 8.3], "RPBE": [0.28, 0.66, 7.7, 8.8, 9.5], "bonds_at_the_saddle": "C–H 1.62 Å", "log10_prefactor": 14.5}, {"step": "2 H* → H2*", "times": "2", "rev-vdW-DF2": [-0.2, 0.04, 13.0, 13.1, 13.1], "r²SCAN+rVV10": [-0.16, 0.1, 13.0, 13.1, 13.1], "optB88-vdW": [-0.27, 0.0, 13.0, 13.1, 13.1], "RPBE": [-0.3, 0.0, 13.0, 13.1, 13.1], "bonds_at_the_saddle": "H–H 1.39 Å", "log10_prefactor": 13.4}, {"step": "H2* → H2(g)", "times": "2", "rev-vdW-DF2": [0.38, 0.38, 11.6, 12.2, 12.5], "r²SCAN+rVV10": [0.45, 0.45, 10.9, 11.5, 12.0], "optB88-vdW": [0.32, 0.32, 12.2, 12.6, 12.9], "RPBE": [0.16, 0.16, 13.0, 13.1, 13.1], "log10_prefactor": 15.5}, {"step": "Mo* → Mo(s)", "reaction_energy_eV": {"rev-vdW-DF2": -1.19, "r²SCAN+rVV10": -1.27, "optB88-vdW": -1.19, "RPBE": -1.09}}, {"step": "5/7 MoSi2(s) → 1/7 Mo5Si3(s) + Si*", "times": "3/5", "reaction_energy_eV": {"rev-vdW-DF2": 0.2, "r²SCAN+rVV10": 0.25, "optB88-vdW": 0.17, "RPBE": 0.26}}, {"step": "5/3 Mo(s) + Si* → 1/3 Mo5Si3(s)", "times": "3/5", "reaction_energy_eV": {"rev-vdW-DF2": -0.64, "r²SCAN+rVV10": -0.76, "optB88-vdW": -0.61, "RPBE": -0.73}}]}, {"dose": "SiCl4", "sum": "2/7 Mo5Si3(s) + 2 SiCl4(g) → 10/7 MoSi2(s) + 8 Cl*", "steps": [{"step": "SiCl4(g) → SiCl4*", "times": "2", "rev-vdW-DF2": [-0.43, 0.0, 4.8, 4.8, 4.7], "r²SCAN+rVV10": [-0.47, 0.0, 4.8, 4.8, 4.7], "optB88-vdW": [-0.54, 0.0, 4.8, 4.8, 4.7], "RPBE": [0.3, 0.3, -1.7, -0.9, -0.3]}, {"step": "SiCl4* → SiCl3* + Cl*", "times": "2", "note": "Its top is the highest of several saddles.", "rev-vdW-DF2": [-1.21, 0.26, 9.4, 9.9, 10.2], "r²SCAN+rVV10": [-1.04, 0.35, 8.4, 9.1, 9.5], "optB88-vdW": [-1.14, 0.33, 8.7, 9.3, 9.7], "RPBE": [-0.78, 0.62, 5.5, 6.7, 7.5], "bonds_at_the_saddle": "Si–Cl 2.14 Å", "log10_prefactor": 12.2}, {"step": "SiCl3* → SiCl2* + Cl*", "times": "2", "rev-vdW-DF2": [0.09, 0.33, 9.5, 10.1, 10.6], "r²SCAN+rVV10": [0.09, 0.42, 8.7, 9.4, 10.0], "optB88-vdW": [0.14, 0.35, 9.3, 10.0, 10.4], "RPBE": [0.15, 0.45, 8.3, 9.2, 9.7], "bonds_at_the_saddle": "Si–Cl 3.01 Å", "log10_prefactor": 13.1}, {"step": "SiCl2* → SiCl* + Cl*", "times": "2", "rev-vdW-DF2": [0.01, 0.42, 8.3, 9.1, 9.6], "r²SCAN+rVV10": [-0.02, 0.46, 7.8, 8.7, 9.3], "optB88-vdW": [0.05, 0.44, 8.1, 8.9, 9.5], "RPBE": [-0.03, 0.31, 9.5, 10.0, 10.4], "bonds_at_the_saddle": "Cl–Si 2.25 Å", "log10_prefactor": 12.7}, {"step": "SiCl* → Cl* + Si*", "times": "2", "rev-vdW-DF2": [-0.14, 0.24, 10.0, 10.4, 10.7], "r²SCAN+rVV10": [-0.07, 0.36, 8.7, 9.3, 9.8], "optB88-vdW": [-0.07, 0.27, 9.6, 10.1, 10.5], "RPBE": [0.12, 0.39, 8.4, 9.1, 9.6], "bonds_at_the_saddle": "Si–Cl 2.30 Å", "log10_prefactor": 12.5}, {"step": "1/7 Mo5Si3(s) + Si* → 5/7 MoSi2(s)", "times": "2", "reaction_energy_eV": {"rev-vdW-DF2": -0.2, "r²SCAN+rVV10": -0.25, "optB88-vdW": -0.17, "RPBE": -0.26}}]}, {"dose": "H2", "sum": "2 cyclo[CCCHCHCHCH]* + 6 H2(g) + 8 Cl* → 2 C6H6(g) + 8 HCl(g)", "steps": [{"step": "H2(g) → H2*", "times": "6", "rev-vdW-DF2": [-0.38, 0.0, 5.8, 5.7, 5.7], "r²SCAN+rVV10": [-0.45, 0.0, 5.8, 5.7, 5.7], "optB88-vdW": [-0.32, 0.0, 5.8, 5.7, 5.7], "RPBE": [-0.16, 0.0, 4.8, 4.7, 4.7]}, {"step": "H2* → 2 H*", "times": "6", "rev-vdW-DF2": [0.2, 0.24, 10.7, 11.1, 11.3], "r²SCAN+rVV10": [0.16, 0.26, 11.1, 11.4, 11.6], "optB88-vdW": [0.27, 0.27, 9.9, 10.4, 10.7], "RPBE": [0.3, 0.3, 9.7, 10.2, 10.6], "bonds_at_the_saddle": "H–H 1.39 Å", "log10_prefactor": 13.2}, {"step": "cyclo[CCCHCHCHCH]* + H* → cyclo[CCHCHCHCHCH]*", "times": "2", "rev-vdW-DF2": [-0.37, 0.4, 9.1, 9.9, 10.4], "r²SCAN+rVV10": [-0.4, 0.45, 8.7, 9.5, 10.1], "optB88-vdW": [-0.41, 0.4, 9.2, 9.9, 10.4], "RPBE": [-0.28, 0.38, 9.4, 10.1, 10.6], "bonds_at_the_saddle": "C–H 1.62 Å", "log10_prefactor": 13.4}, {"step": "cyclo[CCHCHCHCHCH]* + H* → C6H6*", "times": "2", "rev-vdW-DF2": [-0.2, 0.81, 5.2, 6.7, 7.8], "r²SCAN+rVV10": [-0.2, 0.91, 4.2, 5.9, 7.1], "optB88-vdW": [-0.38, 0.71, 6.2, 7.6, 8.5], "RPBE": [-0.76, 0.3, 10.6, 11.2, 11.6], "bonds_at_the_saddle": "C–H 1.73 Å", "log10_prefactor": 13.8}, {"step": "C6H6* → C6H6(g)", "times": "2", "rev-vdW-DF2": [0.53, 0.53, 10.2, 11.0, 11.5], "r²SCAN+rVV10": [0.58, 0.58, 9.6, 10.5, 11.1], "optB88-vdW": [0.62, 0.62, 9.2, 10.2, 10.8], "RPBE": [-0.25, 0.0, 13.0, 13.1, 13.1], "log10_prefactor": 15.6}, {"step": "Cl* + H* → HCl*", "times": "8", "rev-vdW-DF2": [0.87, 0.92, 4.7, 6.5, 7.7], "r²SCAN+rVV10": [0.9, 0.96, 4.3, 6.1, 7.4], "optB88-vdW": [0.83, 0.88, 5.1, 6.8, 8.0], "RPBE": [0.72, 0.74, 6.5, 8.0, 9.1], "bonds_at_the_saddle": "Cl–H 1.33 Å", "log10_prefactor": 14.6}, {"step": "HCl* → HCl(g)", "times": "8", "rev-vdW-DF2": [0.29, 0.29, 11.6, 12.0, 12.2], "r²SCAN+rVV10": [0.32, 0.32, 11.2, 11.7, 12.0], "optB88-vdW": [0.3, 0.3, 11.5, 11.9, 12.2], "RPBE": [-0.12, 0.0, 13.0, 13.1, 13.1], "log10_prefactor": 14.5}]}]}, "competing_reactions": {"fastest_steps_of_each_reactant_and_ligand": {"Mo(C6H6)2*": [{"step": "Mo(C6H6)2* → Mo(C6H6)2(g)", "rev-vdW-DF2": [0.96, 0.96, 7.0, 8.5, 9.6], "r²SCAN+rVV10": [1.09, 1.09, 5.6, 7.4, 8.6], "optB88-vdW": [1.08, 1.08, 5.7, 7.5, 8.7], "RPBE": [0.01, 0.01, 13.0, 13.1, 13.1], "log10_prefactor": 17.0}, {"step": "Mo(C6H6)2* → Mo(cyclo[CCHCHCHCHCH])(C6H6)* + H*", "values": "as above"}, {"step": "Mo(C6H6)2* → Mo(C6H6)* + C6H6*", "note": "Its top isn't a converged saddle, but is held where a learned potential's was.", "rev-vdW-DF2": [-2.21, -9.8, -5.6, -2.7], "r²SCAN+rVV10": [-2.22, 2.35, -10.8, -6.5, -3.5], "optB88-vdW": [-2.18, 2.22, -9.4, -5.3, -2.5], "RPBE": [-1.77, 2.04, -7.5, -3.8, -1.2], "log10_prefactor": 14.2}], "SiCl4*": [{"step": "SiCl4* → SiCl4(g)", "rev-vdW-DF2": [0.43, 0.43, 11.7, 12.3, 12.7], "r²SCAN+rVV10": [0.47, 0.47, 11.3, 11.9, 12.4], "optB88-vdW": [0.54, 0.54, 10.6, 11.3, 11.9], "RPBE": [-0.3, 0.0, 13.0, 13.1, 13.1], "log10_prefactor": 16.1}, {"step": "SiCl4* → SiCl3* + Cl*", "values": "as above"}], "H2*": [{"step": "H2* → H2(g)", "values": "as above"}, {"step": "H2* → 2 H*", "values": "as above"}], "C6H6*": [{"step": "C6H6* → C6H6(g)", "values": "as above"}, {"step": "C6H6* → cyclo[CCHCHCHCHCH]* + H*", "rev-vdW-DF2": [0.2, 1.01, 3.0, 4.6, 5.7], "r²SCAN+rVV10": [0.2, 1.11, 1.9, 3.7, 5.0], "optB88-vdW": [0.38, 1.09, 2.1, 3.8, 5.1], "RPBE": [0.76, 1.06, 2.4, 4.1, 5.3], "bonds_at_the_saddle": "C–H 1.73 Å", "log10_prefactor": 13.5}]}, "the_precursor_alone": {"about": "One dose and purge of the precursor on the clean face at 400 °C, in rev-vdW-DF2's simulation.", "gases_given_off_less_taken_up_per_nm2": {"H2(g)": 5.5, "Mo(C6H6)2(g)": -1.5, "C2H2(g)": 0.055}, "left_on_each_nm2": {"C2*": 3.8, "cyclo[CCCHCHCHCH]*": 1.7}, "one_of_its_routes": "Mo(C6H6)2(g) → Mo(s) + 2 cyclo[CCCHCHCHCH]* + 2 H2(g)", "steps": [{"step": "Mo(C6H6)2(g) → Mo(C6H6)2*", "values": "as above"}, {"step": "Mo(C6H6)2* → Mo(cyclo[CCHCHCHCHCH])(C6H6)* + H*", "values": "as above"}, {"step": "Mo(cyclo[CCHCHCHCHCH])(C6H6)* → Mo(C6H6)* + cyclo[CCHCHCHCHCH]*", "values": "as above"}, {"step": "Mo(C6H6)* → Mo(cyclo[CCHCHCHCHCH])* + H*", "values": "as above"}, {"step": "Mo(cyclo[CCHCHCHCHCH])* → Mo* + cyclo[CCHCHCHCHCH]*", "values": "as above"}, {"step": "cyclo[CCHCHCHCHCH]* → cyclo[CCCHCHCHCH]* + H*", "times": "2", "values": "as above"}, {"step": "2 H* → H2*", "times": "2", "values": "as above"}, {"step": "H2* → H2(g)", "times": "2", "values": "as above"}, {"step": "Mo* → Mo(s)", "values": "as above"}]}, "by_thermodynamics": {"about": "Each reactant's most favourable overall reaction by itself or with the film, whatever its rate, among the calculated solids and this network's gases, by rev-vdW-DF2's free energy at 300 °C.", "Mo(C6H6)2": {"reaction": "69/4 Mo3Si(s) + Mo(C6H6)2(g) → 23/4 Mo5Si3(s) + 12 Mo2C(s) + 6 H2(g)", "electronic energy, and free energy at 200, 300 and 400 °C with each gas at 1 bar, in eV": {"rev-vdW-DF2": [-4.71, -9.29, -9.92, -10.58], "r²SCAN+rVV10": [-2.77, -7.35, -7.99, -8.64], "optB88-vdW": [-4.64, -9.22, -9.86, -10.52], "RPBE": [-1.45, -6.02, -6.66, -7.32]}, "agreement": "The functionals agree on the sign at 300 °C, where they differ by up to 3.26 eV, or 38% of its mean size."}, "SiCl4": "none", "H2": "none"}, "decomposition_in_the_gas": {"method": "Single points in Gaussian bases in our DFT code, on PBE0-D3(BJ) structures, for the single steps that a search with the learned potential OrbMol-v2 found likeliest. Saddles have transition-state theory's rates, and bonds that break without one a ceiling, from rejoining at every collision. The rates are for 10 Pa of the vapour in 100 Pa of N2, and are forward ones alone, so less is lost where the products rejoin. Surfaces, chains and routes of several steps aren't counted, and can be far faster. Against 5 measured rates of silanes' and aluminium alkyls' eliminations at high pressure, the rates were off by a mean factor of 18.1 in ωB97M-V, 19.8 in PBE0-D3(BJ) and 86.0 in r²SCAN-D4. As free-energy barriers, in ωB97M-V, 8 differences between them of over 0.2 eV (0.68 on average) were 29% off, and 100% had the right sign. So ωB97M-V missed our pass mark (tenfold, with differences under 50% off and 85% right in sign). No transition metal's rate was checked, nor the slowing at low pressure. These rates aren't in the simulation.", "Mo(C6H6)2": {"fastest_at_400_°C": "Mo(C6H6)2 → Mo(C6H6) + C6H6", "doubts": ["Some of these results are doubtful; see the notes after them."], "log10 of a ceiling on the calculated channels' forward rate per second at 200, 300 and 400 °C": {"ωB97M-V": [-17.1, -10.8, -6.5], "PBE0-D3(BJ)": [-18.5, -12.0, -7.5], "r²SCAN-D4": [-19.0, -12.4, -7.8], "ωB97M(2)": [-22.4, -15.2, -10.2], "CCSD(T)": [-21.3, -14.3, -9.4]}, "notes_on_the_results": {"doubts": ["ωB97M-V's energy of Mo(C6H6)2 → Mo(C6H6) + C6H6 is 38 kJ/mol below CCSD(T)'s 370 (both electronic), so the main value is unsure."]}}, "SiCl4": {"fastest_at_400_°C": "SiCl4 → SiCl3 + Cl", "log10 of a ceiling on the calculated channels' forward rate per second at 200, 300 and 400 °C": {"ωB97M-V": [-33.7, -25.2, -19.3], "PBE0-D3(BJ)": [-31.8, -23.6, -18.0], "r²SCAN-D4": [-31.6, -23.5, -17.9], "ωB97M(2)": [-33.3, -24.9, -19.1], "CCSD(T)": [-32.7, -24.4, -18.6]}}, "H2": {"fastest_at_400_°C": "H2 → 2 H", "log10 of a ceiling on the calculated channels' forward rate per second at 200, 300 and 400 °C": {"ωB97M-V": [-39.8, -31.6, -25.8], "PBE0-D3(BJ)": [-38.0, -30.1, -24.5], "r²SCAN-D4": [-39.4, -31.3, -25.6], "ωB97M(2)": [-39.8, -31.6, -25.8], "CCSD(T)": [-40.2, -31.9, -26.1]}}}}, "simulated_growth": {"about": "Simulated every 25 °C. Growth is the metal's atoms a nm² in the last cycle, and counts from 0.15. It's unlimited, as in chemical vapour deposition, if it's over 30 or if a dose of the precursor by itself still deposits over a quarter as much after 200 to 1,900 s of it, on the shared steps, which lack any traps or routes that this cycle's add. That deposit may then still be changing, by tenfold or more. What one reactant deposits otherwise is named at about that share, and etching is a net loss of the metal. Such rates assume an endless supply of gas. Self-limited growth needn't be saturated, since the cycle may clear the residues that stop a reactant by itself. A window is where growth is self-limited, the metal's share of the deposit is within 9 at.% of the film's, the precursor doesn't go on depositing with its residues, and no foreign solid is named. One is named only if it's favoured at the end of every dose (in unlimited growth, of the precursor's), among the elements and the incomplete set of compounds, nearly all binary, that were calculated. The face also has to hold over one atom a nm² of each of its foreign elements, even if only in whole ligands, so a solid may be favoured within a window too. Of several, the one that gains most for each of its atoms is named, though another may be more stable. All four functionals put every checked deposition from a halide, a carbonyl or RuO4 too far uphill, by about half of its enthalpy's mean size, so a lack of growth, or etching, may be false even where they agree.", "doubt": "The precursor's carbon has no sink in the model's main runs, so any that stays shuts the face, and limits the growth by assumption. A lack of deposition by the precursor alone, or a window's upper end, is therefore no sign that it's stable. In the other limit, if its carbon can also become graphite with no barrier, which may be too easy, the precursor alone first goes on depositing at 300 °C in rev-vdW-DF2. Only bare C atoms and chains become graphite, so any other fragments can jam the face, and delay that by over 100 K. ", "rev-vdW-DF2": {"outcomes": {"50 to 125 °C": "no growth of Mo3Si", "150 to 200 °C": "no growth of Mo3Si, with solid SiC favoured", "225 °C": "no growth of Mo3Si, with solid C favoured", "250 to 375 °C": "self-limited growth, off the film's composition, with solid C favoured", "400 to 500 °C": "self-limited growth, with solid C favoured", "525 to 575 °C": "etching", "600 to 650 °C": "etching; a dose converts or removes nearly all of the main solid within reach, so the amounts may depend on that assumed depth"}, "°C": [100, 150, 200, 250, 300, 350, 400], "Mo in a cycle": [0, 0, 0.018, 0.29, 0.51, 0.88, 1.2], "Si in a cycle": [0, 0, 0.035, 0.57, 0.97, 0.98, 0.54], "Mo from the precursor alone, with no sink for its carbon": [0, 0, 0, 0.017, 0, 0, 0], "Mo from the precursor alone, if its residues can form solids, and its carbon graphite, with no barrier": [0, 0, 0, 0.017, 0.43, 2.1, 16], "C left in broken ligands by its first dose": [9.3, 9.3, 9.3, 9.8, 15, 19, 18], "at_225_°C_where_the_cycles_give_no_growth": {"left_on_each_nm2": {"Si*": 5.6, "Mo(C6H6)*": 2.1, "CHCHC*": 0.8}, "most_limiting_step": "Mo(C6H6)* → Mo(cyclo[CCHCHCHCHCH])* + H*, in the dose and purge of SiCl4. Its barrier on the bare face is 1.67 eV. Made ten times faster both ways, it raises the growth a few cycles later from 0.099 to 0.41, the most of 21 tried that pile up no residue. Over the last 20 of 200 more cycles the mean growth is 0.26 with that haste, and 0.097 without."}}, "r²SCAN+rVV10": {"outcomes": {"50 to 175 °C": "no growth of Mo3Si", "200 to 250 °C": "no growth of Mo3Si, with solid SiC favoured", "275 to 400 °C": "self-limited growth, off the film's composition, with solid C favoured", "425 to 475 °C": "self-limited growth, off the film's composition", "500 to 575 °C": "self-limited growth", "600 to 650 °C": "etching"}, "°C": [100, 150, 200, 250, 300, 350, 400], "Mo in a cycle": [0, 0, 0, 0.065, 0.5, 1.1, 1.4], "Si in a cycle": [0, 0, 0, 0.13, 1.0, 1.5, 1.1], "Mo from the precursor alone, with no sink for its carbon": [0, 0, 0, 0.0099, 0, 0, 0], "Mo from the precursor alone, if its residues can form solids, and its carbon graphite, with no barrier": [0, 0, 0, 0.0099, 0, 0.73, 2.7], "still_changing_in_the_last_cycle": "100 °C", "C left in broken ligands by its first dose": [9.3, 9.3, 9.3, 9.4, 11, 18, 18], "at_250_°C_where_the_cycles_give_no_growth": {"left_on_each_nm2": {"Si*": 5.7, "Mo(C6H6)*": 1.9, "CHCHC*": 1.2, "Mo(cyclo[CCHCHCHCHCH])*": 0.091}, "most_limiting_step": "Mo(C6H6)* → Mo(cyclo[CCHCHCHCHCH])* + H*, in the dose and purge of SiCl4. Its barrier on the bare face is 1.75 eV. Made ten times faster both ways, it raises the growth a few cycles later from 0.064 to 0.19, the most of 21 tried that pile up no residue. Over the last 20 of 200 more cycles the mean growth is 0.099 with that haste, and 0.059 without."}}, "optB88-vdW": {"outcomes": {"50 to 75 °C": "no growth of Mo3Si", "100 °C": "no growth of Mo3Si, with solid C favoured", "125 to 225 °C": "no growth of Mo3Si, with solid SiC favoured", "250 °C": "no growth of Mo3Si, with solid C favoured", "275 to 350 °C": "self-limited growth, off the film's composition, with solid C favoured", "375 to 400 °C": "self-limited growth, with solid C favoured", "425 to 450 °C": "self-limited growth", "475 °C": "self-limited growth, off the film's composition", "500 to 550 °C": "etching", "575 to 650 °C": "etching; a dose converts or removes nearly all of the main solid within reach, so the amounts may depend on that assumed depth"}, "°C": [100, 150, 200, 250, 300, 350, 400], "Mo in a cycle": [0, 0, 0, 0.11, 0.73, 1.1, 1.4], "Si in a cycle": [0.045, 0, 0.0056, 0.22, 1.1, 0.6, 0.43], "Mo from the precursor alone, with no sink for its carbon": [0, 0, 0, 0.0097, 0, 0, 0], "Mo from the precursor alone, if its residues can form solids, and its carbon graphite, with no barrier": [0, 0, 0, 0.0097, 0.069, 1.3, 4.4], "C left in broken ligands by its first dose": [9.3, 9.3, 9.3, 9.4, 11, 18, 18], "at_250_°C_where_the_cycles_give_no_growth": {"left_on_each_nm2": {"Si*": 5.1, "Mo(C6H6)*": 2.6, "CHCHC*": 0.074}, "most_limiting_step": "Mo(C6H6)* → Mo(cyclo[CCHCHCHCHCH])* + H*, in the dose and purge of SiCl4. Its barrier on the bare face is 1.75 eV. Made ten times faster both ways, it raises the growth a few cycles later from 0.11 to 0.7, the most of 20 tried that pile up no residue. Over the last 20 of 200 more cycles the mean growth is 0.65 with that haste, and 0.11 without."}}, "RPBE": {"outcomes": {"50 to 650 °C": "no growth of Mo3Si"}, "°C": [100, 150, 200, 250, 300, 350, 400], "Mo in a cycle": [0, 0, 0, 0, 0, 0, 0], "Si in a cycle": [0, 0, 0, 0, 0, 0, 0], "Mo from the precursor alone, with no sink for its carbon": [0, 0, 0, 0, 0, 0, 0], "Mo from the precursor alone, if its residues can form solids, and its carbon graphite, with no barrier": [0, 0, 0, 0, 0, 0, 0], "where_the_film_loses_almost_only_Si,_which_can't_last": "600 to 650 °C", "C left in broken ligands by its first dose": [0, 0, 0, 0, 0, 0, 0], "at_400_°C_where_the_cycles_give_no_growth": {"left_on_each_nm2": {}, "most_limiting_step": "None was confirmed. Making SiCl4* → SiCl3* + Cl* ten times faster both ways raises the growth a few cycles later from 3.7e-05 to 0.00028, the most of 5 tried that pile up no residue, but that gain fades. Over the last 20 of 200 more cycles the mean growth is 1.1e-05 with that haste, and 2.1e-05 without. No other step was followed so long."}}, "rev-vdW-DF2, if every adsorbate crowds every other": {"50 °C": "no growth of Mo3Si", "75 to 225 °C": "no growth of Mo3Si, with solid MoC favoured", "250 to 500 °C": "self-limited growth, off the film's composition, with solid C favoured", "525 to 650 °C": "self-limited growth, off the film's composition"}, "rev-vdW-DF2, if a metal atom can join or leave the film with one halogen, as at a kink": {"50 to 125 °C": "no growth of Mo3Si", "150 to 200 °C": "no growth of Mo3Si, with solid SiC favoured", "225 °C": "no growth of Mo3Si, with solid C favoured", "250 to 375 °C": "self-limited growth, off the film's composition, with solid C favoured", "400 to 500 °C": "self-limited growth, with solid C favoured", "525 to 575 °C": "etching", "600 to 650 °C": "etching; a dose converts or removes nearly all of the main solid within reach, so the amounts may depend on that assumed depth"}}, "one_simulated_cycle": {"about": "Cycle 35 of rev-vdW-DF2's simulation at 325 °C, on each nm². Only the largest amounts are given.", "doses": [{"dose": "Mo(C6H6)2", "gases_given_off_less_taken_up": {"H2(g)": 1.5, "Mo(C6H6)2(g)": -0.6}, "left_after_its_purge": {"C2*": 4.2, "Si*": 1.9, "CHCHC*": 1.1, "cyclo[CCCHCHCHCH]*": 0.52}, "change_in_solids": {"MoSi2(s)": -0.15, "Mo5Si3(s)": 0.15}}, {"dose": "SiCl4", "gases_given_off_less_taken_up": {"SiCl4(g)": -2.1, "HCl(g)": 1.2, "SiCl2(g)": 1.1, "H2(g)": 0.04}, "left_after_its_purge": {"C2*": 5.1, "Cl*": 5.0, "CHCHC*": 0.74, "Si*": 0.73, "cyclo[CCCHCHCHCH]*": 0.4}, "change_in_solids": {"MoSi2(s)": 1.6, "Mo5Si3(s)": -0.31}}, {"dose": "H2", "gases_given_off_less_taken_up": {"H2(g)": -5.7, "HCl(g)": 5.1, "C6H6(g)": 0.92, "C2H4(g)": 0.76, "CH4(g)": 0.12}, "left_after_its_purge": {"C2*": 3.6, "Si*": 2.1, "CHCHC*": 0.11, "C*": 0.075}, "change_in_solids": {"MoSi2(s)": -0.93, "Mo5Si3(s)": 0.18}}]}, "simulated_window_up_to_400_°C": {"rev-vdW-DF2": "none", "r²SCAN+rVV10": "none", "optB88-vdW": "none", "RPBE": "none", "agreement": "No functional has one.", "rev-vdW-DF2, if every adsorbate crowds every other": "none", "rev-vdW-DF2, if a metal atom can join or leave the film with one halogen, as at a kink": "none", "self-limited growth, without the window's other conditions": {"rev-vdW-DF2": "250 to 400 °C", "r²SCAN+rVV10": "275 to 400 °C", "optB88-vdW": "275 to 400 °C", "RPBE": "none"}}}